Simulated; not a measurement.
{"formula": "TeSO4", "space_group": "Ima2", "property": "point defect", "of": {"defect": "O vacancy", "site": ["O", "8c", 0.072, 0.636, 0.5011]}, "method": {"name": "r²SCAN supercell at one k-point, searched from several starting structures in PBEsol, corrected for its size, and set against HSE06's band edges", "program": "VASP 6.6.1, with our DFT code for the band edges and the permittivity, and pydefect 0.10.1 for the correction", "known_error": "Seven anion vacancies' levels were 0.6 eV from measured ones on average; formation energies were 0.5 eV off for Schottky and Frenkel pairs, nearly all in halides, and a like calculation of neutral oxygen vacancies was 0.8 eV off."}, "notes": ["The remaining notes are on the crystal's structure and ground state.", "The gap in r²SCAN is typically 20 to 30% too narrow, by our tests.", "With spin–orbit coupling a gap in r²SCAN is usually too narrow, so it needn't be nearer the real one than the gap without."], "caution": "Some of these results are doubtful; see the notes after them.", "structure": {"cell": {"a": 6.582, "b": 12.259, "c": 4.478}, "sites": [["Te", "4b", 0.25, 0.1373, 0], ["S", "4b", 0.25, 0.6253, 0.2722], ["O", "4b", 0.25, 0.2012, 0.6138], ["O", "4b", 0.25, 0.5056, 0.1798], ["O", "8c", 0.072, 0.636, 0.5011]], "relaxed_in": "r²SCAN", "starting_structure": "a guess, made by putting other elements into another crystal's structure, and relaxing or resizing it with learned potentials"}, "values": {"host_band_gap_eV": 4.36, "stable_charges": [2, 1, 0, -1, -2], "transition_levels": [{"charges": "+2/+1", "above_valence_band_eV": 1.62, "below_conduction_band_eV": 2.73}, {"charges": "+1/0", "above_valence_band_eV": 1.91, "below_conduction_band_eV": 2.45}, {"charges": "0/-1", "above_valence_band_eV": 2.74, "below_conduction_band_eV": 1.62}, {"charges": "-1/-2", "above_valence_band_eV": 2.84, "below_conduction_band_eV": 1.52}], "formation_energy_with_fermi_level_at_valence_band_top_eV": {"+2": -2.52, "+1": -0.9, "0": 1.01, "-1": 3.75, "-2": 6.58}, "formation_energy_with_fermi_level_in_mid_gap_eV": 1.01, "growth_for_these_energies": {"favours_the_defect": "most", "chemical_potentials_from_elements_at_0_K_eV": {"O": -1.6}, "in_equilibrium_with": ["the phases into which the crystal would decompose, in its place", "elemental S", "solid TeSO₅ from the Materials Project", "solid Te₂SO₇ from the Materials Project"]}, "unpaired_electrons": {"+2": 0, "+1": 1, "0": 0, "-1": 1, "-2": 0}, "capture_of_a_carrier": {"charge_before": 1, "captures": "electron", "zero_phonon_line_eV": 2.45, "relaxation_energy_eV": 1.35, "mean_phonon_energy_meV": 54, "huang_rhys_factor": null, "classical_barrier_to_nonradiative_capture_eV": 0.22, "emission_peak_if_radiative_eV": 1.1, "emission_width_at_300_K_eV": 0.72}}, "ground_state": {"method": "r²SCAN", "program": "our DFT code", "energy_above_hull_meV_per_atom": 92, "magnetic_order": "none"}, "notes_on_the_results": {"notes": ["By its imaginary polar vibration the perfect crystal would distort at 0 K, and these numbers are for the undistorted form.", "Charges from +2 to −2 were calculated, in a supercell of 60 atoms whose images lie 9.7 Å apart. There, at one mean-value k-point, away from Γ, VASP relaxed eleven defect structures with PBEsol, and then, with r²SCAN, the best at each charge that the defect held. A relaxation stops, often at its first step in the second functional, once it is predicted to gain under 4 meV more in the first or 8 meV in the second, and that gain is counted. One that runs out of steps may have up to 50 meV left. The size correction (after Kumagai and Oba) uses a static permittivity taken as 7 to over 200 by axis. In our DFT code's perturbation theory with r²SCAN a polar vibration is imaginary, at 48i cm⁻¹, so the crystal has no static permittivity of its own, and that vibration is taken as real and very soft. Of three sites it is on the one that is lowest at a charge of +2, by 0.03 and 0.11 eV in PBEsol. Its other charges were started only there, and on another site its levels may differ.", "Aligned by the mean electrostatic potential, HSE06's valence-band top lies 0.56 eV below r²SCAN's, and its conduction-band bottom 0.26 eV above r²SCAN's, whose gap is 3.54 eV with the supercell's settings. These values leave out spin–orbit coupling, which narrows the ground state's gap by 0.20 eV. Unless it is said below, a deep level stays put while those edges move, so its depth changes by that edge's shift.", "At a charge of +2, its nearest S (at first 1.56 Å away) moves about 0.5 Å outwards. At a charge of +1, with one unpaired electron and 70% of the atoms' spin on one S and one O, its nearest S (at first 1.56 Å away) moves about 0.05 Å outwards. At a charge of 0, its nearest S (at first 1.56 Å away) moves about 0.15 Å inwards. At a charge of −1, with one unpaired electron and 70% of the atoms' spin on one S and one Te, its nearest S (at first 1.56 Å away) moves about 0.25 Å outwards. At a charge of −2, its nearest S (at first 1.56 Å away) moves about 0.65 Å outwards.", "These energies put the crystal 92 meV per atom above its competing phases of other formulas, so it is taken as level with them, which narrows the chemical potentials' range or fixes them.", "At a charge of +1 the defect can capture an electron from the conduction-band bottom, which frees 2.45 eV. The atoms then move, by 7.9 amu^½ Å in mass-weighted distance, and give 1.35 eV to phonons, so the emission peaks at 1.10 eV. Of that relaxation, 0.38 eV is the correction for the cell's size, mostly for the ions' polarisation beyond it. The motion and its forces are only those within the cell. By the forces that set off that motion, the phonons' mean energy is 54 meV, and so the Huang–Rhys factor is 25. That makes the band 0.64 eV wide at half its height in the cold, and 0.72 eV at 300 K. The two states' parabolas cross 0.22 eV up, which is the classical barrier to capture without light. Any error in HSE06's gap passes into these energies. Stiff modes rule the phonons' mean energy, and far softer ones the atoms' motion, so that Huang–Rhys factor can't be trusted. In our tests in GaN, this method's emission peaks were 0.15 to 0.9 eV too low.", "O₂ is taken as no richer than at 1000 K and 1 bar, and all else is at 0 K. With the Fermi level less than 1.26 eV above the valence-band top, or less than 1.06 eV below the conduction-band bottom, its energy is below zero, so it would form until it had pushed the Fermi level back. No growth is in equilibrium with so unstable a crystal. Its own atoms' chemical potentials are on average 0.09 eV higher than those that are used, and one element's may be many times that, which would shift the formation energies, but not the levels.", "The charge −1 is stable by only 0.05 eV, which is within this method's error, so it may not be stable at all. HSE06 often makes so wide a gap too narrow, by a few tenths of an eV or, in the widest, by over 2 eV, so levels may lie further from one edge or both than is given, and one just inside the true gap may be missed. The edges' error also passes into the formation energies of charged states, and of those with a shallow or localised carrier."]}, "run_times": {"this_property": ["Our DFT code, r²SCAN single point (12 atoms, 48 k-points): 8 s on 4 vCPUs (Intel Xeon).", "Our DFT code, HSE06 single point with band energies (12 atoms, 36 k-points, bands at 6 k-points): 71 s on 16 vCPUs (Intel Xeon).", "Our DFT code, r²SCAN single point with band energies (12 atoms, 135 k-points, bands at 4 k-points): 9 s on 4 vCPUs (Intel Xeon).", "Our DFT code, r²SCAN DFPT Γ-point phonons, permittivity and Born charges with their ground state (12 atoms, 48 k-points, 324-point k-mesh for the density and further k-points of its own for the field's response): 50 s on 16 vCPUs (AMD EPYC).", "pydefect, finite-size charge corrections, 15 runs: 3 to 6 s each on 4 vCPUs (AMD EPYC), summing to 61 s.", "Its runs, timed or not, include those on the perfect crystal, and any on an element, but not those behind its hull of competing phases."]}}